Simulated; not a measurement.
{"formula": "KCuBr2F", "space_group": "P2_1/m", "property": "relaxed structure and formation energy", "method": {"name": "r²SCAN+U+rVV10 (U = 3 eV on Cu)", "program": "dft", "known_error": "On oxides, oxysalts and halides of mono- and divalent Cu in our tests, each left out of the fit of its elements' energies, it missed measured formation enthalpies by 0.02 eV per atom on average. Its competing phases and elements may have used any of our builds. Put on one zero, their energies agreed within 0.13 meV per atom in nine of ten, but about one magnetic run in fifty ended in another state."}, "notes": ["A learned potential took the relaxation's first steps, and DFT finished it. No distortion of lower symmetry was looked for, except any that an order of spins or orbitals brings, so the crystal may be unstable against one.", "The hull is built from a list of measured and predicted phases of these elements, in the same method. Most of those were relaxed by a learned potential and then loosely by DFT, which in a few left the potential's cell as it was.", "The energies of the metals with a U, and of O₂, F₂ and Cl₂, each have a shift that is fitted to measured formation enthalpies.", "A label such as Br1 counts that element's sites, in the structure's order.", "The formation energy is relative to bcc K, Cu's fitted energy, solid Br₂ and F₂'s fitted energy.", "Our list of phases has no other structure of this formula, so none was compared.", "Its gap is called direct or indirect in the zone of the magnetic cell, which is twice as large as the crystal's primitive cell and folds its bands.", "In our tests on five chlorides and bromides, the gap in r²SCAN with a U was up to 1.5 eV too narrow. We have tested no fluoride, whose gap may be several eV too narrow.", "r²SCAN+U+rVV10 can choose the wrong magnetic order, or give one to a crystal that really has none."], "caution": "Some of these results are doubtful; see the notes after them.", "structure": {"cell": {"a": 7.01, "b": 4.171, "c": 8.151, "beta": 106.79}, "sites": [["K", "2e", 0.1161, 0.25, 0.3256], ["Cu", "2e", 0.3672, 0.25, 0.7981], ["Br", "2e", 0.6065, 0.25, 0.3734], ["Br", "2e", 0.7086, 0.25, 0.957], ["F", "2e", 0.0954, 0.25, 0.696]], "relaxed_in": "r²SCAN+U+rVV10 (U = 3 eV on Cu)", "before_relaxation": {"source": "a calculated one from the Alexandria database", "space_group": "P2_1/m", "cell": {"a": 6.94, "b": 4.635, "c": 8.39, "beta": 105.43}, "sites": [["K", "2e", 0.0566, 0.25, 0.312], ["Cu", "2e", 0.4129, 0.25, 0.748], ["Br", "2e", 0.5705, 0.25, 0.3604], ["Br", "2e", 0.7389, 0.25, 0.9169], ["F", "2e", 0.1328, 0.25, 0.6553]]}}, "values": {"formation_energy_eV_per_atom": -1.473, "energy_above_hull_meV_per_atom": 47, "band_gap_eV": 1.05, "gap_is_direct": false, "least_direct_gap_eV": 1.06, "density_g_per_cm3": 4.1, "volume_Å3_per_atom": 22.82, "magnetic_order": "antiferromagnetic", "kind_of_order_is_decided_in_this_method": true, "net_moment_μB_per_formula_unit": 0.0, "dimensions_of_bonding": 3, "is_polar": false, "nearest_neighbours_Å": {"Cu–F": 1.85, "Cu–Br": 2.37, "K–F": 2.54}, "neighbours": {"K": "3 F (2 at 2.54 and 1 at 3.06 Å, the nearest two 111° apart) and 6 Br at 3.35 to 3.58 Å [1 more Br at 3.70 Å]", "Cu": "1 F at 1.85 Å and 5 Br (1 at 2.37, 2 at 2.55 and 2 at 3.04 Å) [CuFBr₅ octahedron, uneven bonds, angles 82 to 110°]", "Br1": "2 Cu at 2.55 Å (110° apart) and 3 K (1 at 3.35 and 2 at 3.38 Å)", "Br2": "3 Cu (1 at 2.37 and 2 at 3.04 Å) and 3 K (1 at 3.50 and 2 at 3.58 Å)", "F": "1 Cu at 1.85 Å and 3 K (2 at 2.54 and 1 at 3.06 Å)"}, "shortest_distances_of_other_pairs_Å": {"K–Cu": 3.74, "Cu–Cu": 3.89}, "lowest_mixture_of_other_formulas": [{"formula": "KCuBr3", "space_group": "P2_1/c", "share_of_atoms": 0.667, "formation_energy_eV_per_atom": -1.066, "structure_is_by_analogy": true}, {"formula": "KCuF3", "space_group": "I4/mcm", "share_of_atoms": 0.333, "formation_energy_eV_per_atom": -2.429, "structure_is_from": "the Materials Project"}], "energy_above_that_mixture_meV_per_atom": 47}, "notes_on_the_results": {"notes": ["The crystal's relaxation moved far from the starting structure.", "Through its 5 Br and 1 F, Cu shares edges with 4 Cu. That count leaves out K.", "Occupations of the d shells' natural orbitals, out of 1 for each spin, with U = 3 eV on Cu: Cu, majority 1.00 × 4, 0.99 and minority 1.00 × 4, 0.41.", "The electrons with a U may settle in several states, and this is the lowest that a search found in this cell."]}, "run_times": {"relaxation_and_ground_state": ["The learned potential PET-MAD, first guess at the structure, which DFT may not use (10 atoms): 10 s on 4 vCPUs (Intel Xeon).", "r²SCAN+U+rVV10 single point, 7 runs: from 13 s (10 atoms, 80 k-points, light settings) to 34 s (10 atoms, 80 k-points, spin-polarised, light settings) on 4 vCPUs (Intel Xeon), summing to 2.3 min.", "r²SCAN+U+rVV10 single point, 22 runs (spin-polarised): from 8 s (10 atoms, 100 k-points, light settings) to 31 s (40 atoms, 24 k-points, light settings) on 16 vCPUs (Intel Xeon), summing to 5.2 min.", "r²SCAN+U+rVV10 search for the lowest filling of the orbitals, 2 runs (spin-polarised, light settings): 40 s (20 atoms, 6 k-points) and 53 s (10 atoms, 12 k-points) on 4 vCPUs (Intel Xeon).", "r²SCAN+U+rVV10 relaxation, 2 runs (10 atoms, 80 k-points, spin-polarised): 15 s (2 steps) and 22 s (9 steps) on 16 vCPUs (Intel Xeon).", "r²SCAN+U+rVV10 single point with band energies, 3 runs (20 atoms, 84 k-points, spin-polarised): from 35 s (bands at 11 k-points) to 48 s (bands at 33 k-points) on 16 vCPUs (Intel Xeon), summing to 2.1 min.", "Together these used 2.4 vCPU-hours."]}}